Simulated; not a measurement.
{"defect": "a vacancy of S", "passivant": "F", "place": "1.5 Å into the monolayer MoS₂ from interface 2, monolayer MoS₂ over amorphous HfO₂", "stack": "amorphous HfO₂ on monolayer MoS₂", "series": ["the passivants of one S vacancy (at S14, a vacancy of S) in a stack of amorphous HfO₂ on monolayer MoS₂, by the passivant"], "model": "The clean cell has 198 atoms and is 12.7 × 11.0 Å in the plane. It repeats 6 Å of monolayer MoS₂ and 13 Å of amorphous HfO₂, with no vacuum. The periodic stack alternates unstrained monolayer MoS₂ with amorphous HfO₂, whose outermost O atoms are 11 Å apart, across van der Waals gaps. One S atom has a weak bond of 2.9 Å to an exposed Hf. The oxide's faces have 2.9 hydroxyl groups per nm². The oxide was melted and quenched alone, between flat walls, on the learned potential NEP89, and then annealed on the learned potential PET-MAD, while a restraint kept the film from polarising along the normal. This one was chosen from 8 that r²SCAN+rVV10 relaxed, by their energies, gaps, built-in fields and odd coordinations. r²SCAN+rVV10 aged it by keeping whichever of 252 local disturbances lowered it without ordering the glass further, and relaxed its atoms and its period. It is one model of many possible local structures.", "method": "Plane-wave PAW DFT in our DFT code, with waves that fade out about a cutoff of 510 eV and end at 561, the one k-point (¼, ¼, ¼) and 0.01 eV of Gaussian smearing. The meta-GGA r²SCAN and the screened hybrid HSE06 each relaxed all the atoms, at a fixed lattice. In this stack r²SCAN has rVV10 and HSE06 has D3(BJ), and the others have no dispersion. In the model that corrects for periodic images, the sheet has its bulk crystal's permittivities over one layer's spacing, and a further 0.6 Å of vacuum, with smoothed edges, parts it from the insulator on each side. That width was fitted to the far atoms' potentials in 58 charged states of such stacks with glasses, and in five with h-BN. The learned potential PET-MAD, which knows no charge, relaxed 48 starts of the bare defect and 42 with the passivant, and proposed their forms. Rough neutral single points, and then the relaxed states' orbitals, suggested which charges could be stable with the Fermi level between about -0.2 and 2.4 eV on HSE06's scale below. No charge past ±4 was tried, nor past ±2 in a cell that differs from the clean one only by an O atom or an added H. r²SCAN relaxed the likeliest forms, and any that were built by rule, with the charge +4, +3, +2, +1, 0, −1, −2, −3 or −4 when bare and +1, 0, −1, −2, −3 or −4 with the passivant. In each charge that the bare defect or the passivated one held, it also relaxed any new form among the lowest two that another learned potential found from those forms and 32 or more distortions. For the bare and the passivated defect that search had two rounds, whose starts and forms are counted together, repeats included. The second had more and other distortions, and handed up to twice as many forms to r²SCAN. At the last, a form in which the passivant had left the vacancy also counted if its charge lay at either of them. Where the passivant lay over 1.2 Å above or below the vacancy, and the fitted dipole put the charge towards that, the model of the images was centred where that dipole was least, of five points from one to the other. HSE06 relaxed the lowest of them, and further starts. Each charge's lowest state was then solved again with a free spin and a search for lower electronic states. A charge counts only if it stays at the defect, and its periodic images are removed by this study's own solution of Komsa and Pasquarello's model for layered dielectrics. The single points are only of the charges that HSE06 holds. So small a cell can't show a shallow level. A layer's band edges are calculated apart, in the same functional on a k-mesh, and lined up by the potential at its inner atoms. They are the bulk material's, and lack a thin layer's confinement, though a monolayer's are those of the lone sheet. A crystal's have r²SCAN's shift from spin–orbit coupling, which nothing else has, and a glass's lie in the tails of its bands. No energy has vibrations or temperature.", "known_errors": "Against 10 measured activation energies of H₂'s reaction with dangling bonds and of the H's loss, with zero-point terms, HSE06 was 0.35 eV off on average (16% of their size). That missed our marks, but beat predicting no change between like cases. The others' mean misses were: HISS 0.36 eV (17%), r²SCAN 0.39 eV (18%). At the Si and Ge of a channel, its barriers counted from H₂ in the gas were on average 0.33 eV too low (21%), and its energies to free an H atom 0.48 eV too high (18%). Some of the measured barriers count from H₂ dissolved in the oxide, which could move that first error by 0.1 eV (6%) either way. Those are all in Si, SiGe, SiC or SiO₂, and no other material's, passivant's or step's energy was checked. r²SCAN's anharmonic X–H stretches were on average 2.6% from 12 measured ones, some of them on free surfaces. That failed our check, as it did no better between like cases than predicting no change. Against 10 measured levels of dangling bonds at Si and SiC under SiO₂, HSE06 was 0.58 eV off on average (28% of the gap). That failed our check, as it did no better between like cases than predicting no change. On Si its +1/0 levels were on average 0.31 eV too low (28%), and its 0/−1 levels 0.13 eV too high (12%). On SiC those of a C adatom over a second-layer C, which may not be the measured centre, were 2.01 eV too high (62%). Against 46 measured levels of main-group defects in bulk crystals, placed in the middle of such stacks' channels, HSE06 gave a value for 43, and was 0.13 eV off on average (7% of the gap). That missed our marks, but beat predicting no change between like cases. Against 24 measured levels of transition metals placed likewise, HSE06 was 0.18 eV off on average (13% of the gap). That passed our check. Against 9 measured levels in insulators, which are less surely assigned, HSE06 gave a value for 7, and was 0.54 eV off on average (8% of the insulator's calculated gap), mostly too low. That missed our marks, but beat predicting no change between like cases. Against 36 measured valence offsets at insulators, HSE06 was 0.73 eV off on average (36% of their size), mostly too low. That missed our marks, but beat predicting no change between like cases. HSE06's isotropic hyperfine couplings were a median of 22% from 9 measured ones. That missed our marks, but beat predicting no change between like cases. A 4×4 k-mesh moved r²SCAN's formation energies of seven defects by up to 0.03 eV (about 1%) in a stack on Si that is 12 Å wide, and a Si vacancy's by 0.18 eV (about 5%) in one of 11 Å. The search for forms had one round unless the method says two, and it can miss a lower one, above all in a glass. After one round, a harder search put some charge over 0.1 eV lower in r²SCAN in 18 of 70 random defects, by 0.55 eV on average (19% of those formation energies) and up to 1.3. After two, a third round did so in 8 of 50 others, by 0.47 eV on average (23% of those formation energies) and up to 1.0. A state with fewer than two unpaired electrons had our DFT code's light search for lower electronic states, and its standard one lowered none of 180 such states. In 139 defects, VASP's r²SCAN levels on the same structures differed by 0.02 eV on average (0.8% of the first layer's HSE06 gap). In 73 cases drawn at random, a wider search from another seed found a passivated form over 0.1 eV lower in r²SCAN for 21, by up to 3.44 eV (74% of its binding energy). In 69 cases, VASP's r²SCAN binding energy on the same structures differed by 0.03 eV on average (0.5%).", "notes": ["The lone interstitial: In HSE06's charge −1 it brings the new bonds Hf52–O143, Hf53–F199 and Hf58–O159.", "Bare: In r²SCAN charge −3 lies 0.22 eV lower, by its relaxation alone, once the defect has moved to a site nearby, which isn't counted here.", "Bare: HSE06's charge −1 has opposed spins, and is a broken-symmetry state.", "With the passivant: In HSE06 these atoms have left their sites in the clean stack, by up to 2.0 Å: in charge −1, −2 and −3, F199. The energies and levels of such a charge include that rearrangement.", "With the passivant: In charge −1 it lies 0.2 Å into the amorphous HfO₂ from interface 2, monolayer MoS₂ over amorphous HfO₂.", "With the passivant: HSE06's charge −2 has opposed spins, and is a broken-symmetry state.", "With the passivant: In charge −2 it lies 0.2 Å into the amorphous HfO₂ from interface 2, monolayer MoS₂ over amorphous HfO₂.", "With the passivant: In charge −3 it lies 0.3 Å into the amorphous HfO₂ from interface 2, monolayer MoS₂ over amorphous HfO₂."], "conventions": "Edges, levels and orbitals count from each functional's own valence edge of monolayer MoS₂, where that layer comes nearest to the bare defect, though a lone interstitial inside that layer counts from the edge at its own place. A built-in field makes that edge vary with depth, which moves any energy that changes the charge. A binding energy is what it takes to remove the passivant, and a reaction energy is negative where passivation gives energy off. An energy at an edge or at mid-gap has the Fermi level there in monolayer MoS₂, and each defect in its lowest held charge. Atoms keep their numbers in the clean stack, added ones follow those, and z runs across the layers. Each near atom is at its periodic image nearest the defect, so a bond may cross the cell's edge. An IAO charge is an atom's charge in our DFT code's intrinsic atomic orbitals.", "band_edges_eV": {"HSE06": {"monolayer MoS₂": {"valence": 0.0, "conduction": 2.12}, "amorphous HfO₂": {"valence": -0.91, "conduction": 4.64}}, "HISS": {"monolayer MoS₂": {"valence": 0.0, "conduction": 2.14}, "amorphous HfO₂": {"valence": -1.33, "conduction": 5.02}}, "TASK": {"monolayer MoS₂": {"valence": 0.0, "conduction": 1.76}, "amorphous HfO₂": {"valence": -0.42, "conduction": 4.9}}, "r²SCAN": {"monolayer MoS₂": {"valence": 0.0, "conduction": 1.73}, "amorphous HfO₂": {"valence": -0.51, "conduction": 3.91}}}, "binding_energy_eV": {"against a free F atom": {"with both in charge +1": {"HSE06": 5.44, "HISS": 5.44}, "with both in charge 0": {"HSE06": 4.31, "HISS": 4.43, "r²SCAN": 4.5}, "with both in charge −1": {"HSE06": 3.77, "HISS": 3.31, "r²SCAN": 4.25}, "with both in charge −2": {"HSE06": 4.28, "HISS": 4.0, "r²SCAN": 4.71}, "at the valence edge": {"HSE06": 5.44, "HISS": 5.44, "r²SCAN": 5.7}, "at mid-gap": {"HSE06": 4.56, "HISS": 4.57, "r²SCAN": 4.83}, "at the conduction edge": {"HSE06": 4.3, "HISS": 4.08, "r²SCAN": 4.62}}, "against interstitial F, as found at one place 0.3 Å into the monolayer MoS₂": {"at the valence edge, where HSE06 gives that the charge −1": {"HSE06": 2.74, "r²SCAN": 2.41}, "at mid-gap, where HSE06 gives that the charge −1": {"HSE06": 0.8, "r²SCAN": 0.68}, "at the conduction edge, where HSE06 gives that the charge −1": {"HSE06": -0.52, "r²SCAN": -0.4}}}, "reaction_energy_at_mid-gap_eV": {"exchanging atoms with F₂ molecules": {"HSE06": -3.79, "HISS": -3.92, "r²SCAN": -3.97}, "from HF, giving off 1/2 H₂": {"HSE06": -0.88, "HISS": -0.88, "r²SCAN": -1.16}}, "effect on the gap of monolayer MoS₂": {"bare, it has a deep level in the gap; with the passivant, it has a deep level in the gap": ["HSE06", "HISS", "TASK", "r²SCAN"]}, "lowest_held_charges_as_the_Fermi_level_rises_through_that_gap": {"bare": {"HSE06": ["+1", "0", "−1", "−2"], "HISS": ["+1", "0", "−1", "−2"], "TASK": ["+1", "0", "−1"], "r²SCAN": ["0", "−1"]}, "passivated": {"HSE06": ["+1", "0", "−2", "−3"], "HISS": ["+1", "0", "−2", "−3"], "TASK": ["+1", "0", "−2"], "r²SCAN": ["+1", "0", "−2"]}}, "charge_transition_levels_eV": {"bare": {"+1/0": {"HSE06": 0.18, "HISS": 0.2, "TASK": 0.19}, "0/−1": {"HSE06": 1.45, "HISS": 1.21, "TASK": 1.45, "r²SCAN": 1.31}, "−1/−2": {"HSE06": 1.99, "HISS": 1.91, "TASK": 1.97, "r²SCAN": 1.82}}, "passivated": {"+1/0": {"HSE06": 1.32, "HISS": 1.2, "TASK": 1.31, "r²SCAN": 1.19}, "0/−1, which are never the lowest together in HSE06": {"HSE06": 1.98, "HISS": 2.34, "TASK": 1.83, "r²SCAN": 1.57}, "0/−2": {"HSE06": 1.73, "HISS": 1.78, "TASK": 1.67, "r²SCAN": 1.46}, "−1/−2, which are never the lowest together in HSE06": {"HSE06": 1.49, "HISS": 1.22, "TASK": 1.51, "r²SCAN": 1.36}, "−2/−3": {"HSE06": 2.1, "HISS": 2.06, "TASK": 2.14, "r²SCAN": 1.89}}}, "agreement_of_the_functionals": {"spread_of_the_binding_energy_at_mid-gap": "0.27 eV, or 6% of HSE06's binding energy", "all_give_the_reaction_with_the_elements_one_sign": true}, "bare_at_mid-gap_in_HSE06": [{"charge": "0", "net_spin_moment_mu_B": 0, "atoms": [{"atom": "Mo26", "bonds_angstrom": {"S15": 2.359, "S13": 2.36, "S27": 2.378, "S28": 2.379, "S16": 2.384}, "iao_charge": 0.37, "iao_charge_in_the_clean_stack": 0.41}, {"atom": "Mo12", "bonds_angstrom": {"S13": 2.358, "S4": 2.368, "S43": 2.373, "S5": 2.382, "S44": 2.389}, "iao_charge": 0.37, "iao_charge_in_the_clean_stack": 0.41}, {"atom": "Mo23", "bonds_angstrom": {"S13": 2.347, "S25": 2.366, "S10": 2.376, "S11": 2.376, "S24": 2.378}, "iao_charge": 0.38, "iao_charge_in_the_clean_stack": 0.41}], "distances_across_the_defect_angstrom": {"Mo12–Mo23": 3.06, "Mo26–Mo12": 3.07, "Mo26–Mo23": 3.08}, "largest_move_of_a_host_atom_angstrom": {"within 5 Å": 0.24, "beyond": 0.2}, "localised_orbitals": [{"eV": -0.11, "spin": "both", "filling": 1.0, "share_on_the_near_atoms": 0.57, "largest_shares": {"Mo23": 0.13, "Mo12": 0.12, "Mo26": 0.12, "S13": 0.06}}, {"eV": 1.81, "spin": "both", "filling": 0.0, "share_on_the_near_atoms": 0.72, "largest_shares": {"Mo26": 0.22, "Mo23": 0.18, "Mo12": 0.16}}, {"eV": 1.85, "spin": "both", "filling": 0.0, "share_on_the_near_atoms": 0.75, "largest_shares": {"Mo12": 0.23, "Mo23": 0.19, "Mo26": 0.15}}], "included_correction_for_periodic_images_eV": 0.0}], "passivated_in_HSE06": [{"charge": "+1", "net_spin_moment_mu_B": 0, "atoms": [{"atom": "F199", "bonds_angstrom": {"Mo12": 2.191, "Mo26": 2.197, "Mo23": 2.205}, "bond_angles_degrees": [91.5, 91.7, 92.1], "iao_charge": -0.49}], "new_bonds_angstrom": {"Mo12–F199": 2.19, "Mo23–F199": 2.2, "Mo26–F199": 2.2}, "largest_move_of_a_host_atom_angstrom": {"within 5 Å": 0.25, "beyond": 0.24}, "included_correction_for_periodic_images_eV": 0.03, "near_atoms_angstrom": {"F199": [0.21, -0.26, 0.15], "Mo26": [0.21, 1.56, 1.37], "Mo12": [-1.37, -1.17, 1.36], "Mo23": [1.78, -1.17, 1.41], "S16": [-1.34, 2.47, -0.19], "S13": [0.19, -0.26, 2.92], "S44": [-2.93, -0.27, -0.21], "S28": [1.78, 2.48, -0.16], "S5": [-1.35, -2.98, -0.19], "S25": [3.31, -0.26, -0.14], "S11": [1.77, -2.98, -0.15], "Mo48": [-2.93, 1.55, 1.34], "O140": [0.49, -1.0, -3.49], "Mo38": [3.35, 1.56, 1.39], "S15": [-1.35, 2.48, 2.88], "S43": [-2.98, -0.29, 2.86], "Mo9": [0.2, -3.9, 1.39]}}, {"charge": "0", "net_spin_moment_mu_B": 1, "atoms": [{"atom": "F199", "bonds_angstrom": {"Mo26": 2.133, "Mo12": 2.135}, "bond_angles_degrees": [94.2], "iao_charge": -0.53}, {"atom": "Mo23", "bonds_angstrom": {"S13": 2.35, "S10": 2.356, "S24": 2.358, "S25": 2.376, "S11": 2.386}, "iao_charge": 0.47, "iao_charge_in_the_clean_stack": 0.41}], "new_bonds_angstrom": {"Mo12–F199": 2.13, "Mo26–F199": 2.13}, "largest_move_of_a_host_atom_angstrom": {"within 5 Å": 0.27, "beyond": 0.15}, "hirshfeld_spins": {"Mo23": 0.78}, "hyperfine_couplings_MHz": [{"atom": "F199", "isotope": "F-19", "isotropic": 371.5, "principal_values": [284.1, 285.7, 544.6]}, {"atom": "Mo23", "isotope": "Mo-95", "isotropic": 57.1, "principal_values": [15.3, 56.6, 99.5]}, {"atom": "Mo38", "isotope": "Mo-95", "isotropic": -6.3, "principal_values": [-10.0, -5.9, -3.0]}, {"atom": "Mo9", "isotope": "Mo-95", "isotropic": -5.1, "principal_values": [-8.8, -4.7, -1.9]}], "localised_orbitals": [{"eV": 0.61, "spin": "up", "filling": 1.0, "share_on_the_near_atoms": 0.76, "largest_shares": {"Mo23": 0.41, "F199": 0.07}}], "included_correction_for_periodic_images_eV": 0.0}, {"charge": "−1", "net_spin_moment_mu_B": 0, "atoms": [{"atom": "F199", "bonds_angstrom": {"Hf76": 1.974}, "iao_charge": -0.57}], "new_bonds_angstrom": {"Hf76–F199": 1.97}, "largest_move_of_a_host_atom_angstrom": {"within 5 Å": 0.24, "beyond": 0.3}, "localised_orbitals": [{"eV": 1.94, "spin": "both", "filling": 0.0, "share_on_the_near_atoms": 0.49, "largest_shares": {"Mo12": 0.24, "Mo23": 0.17, "Mo26": 0.16}}, {"eV": 1.98, "spin": "both", "filling": 0.0, "share_on_the_near_atoms": 0.48, "largest_shares": {"Mo26": 0.23, "Mo23": 0.2, "Mo12": 0.14}}], "included_correction_for_periodic_images_eV": 0.05}, {"charge": "−2", "net_spin_moment_mu_B": 1, "atoms": [{"atom": "F199", "bonds_angstrom": {"Hf76": 1.96}, "iao_charge": -0.55}, {"atom": "Mo26", "bonds_angstrom": {"S27": 2.36, "S15": 2.366, "S13": 2.372, "S28": 2.376, "S16": 2.399}, "iao_charge": 0.38, "iao_charge_in_the_clean_stack": 0.41}, {"atom": "Mo12", "bonds_angstrom": {"S4": 2.353, "S13": 2.366, "S5": 2.375, "S43": 2.389, "S44": 2.403}, "iao_charge": 0.36, "iao_charge_in_the_clean_stack": 0.41}, {"atom": "Mo23", "bonds_angstrom": {"S13": 2.347, "S11": 2.375, "S25": 2.376, "S24": 2.381, "S10": 2.382}, "iao_charge": 0.36, "iao_charge_in_the_clean_stack": 0.41}], "new_bonds_angstrom": {"Hf76–F199": 1.96}, "largest_move_of_a_host_atom_angstrom": {"within 5 Å": 0.25, "beyond": 0.32}, "hirshfeld_spins": {"Mo26": 0.67, "Mo12": 0.67, "Mo23": -0.39}, "hyperfine_couplings_MHz": [{"atom": "Mo12", "isotope": "Mo-95", "isotropic": 39.2, "principal_values": [11.3, 30.0, 76.2]}, {"atom": "Mo26", "isotope": "Mo-95", "isotropic": 35.0, "principal_values": [5.4, 27.0, 72.6]}, {"atom": "Mo23", "isotope": "Mo-95", "isotropic": 8.5, "principal_values": [-10.5, 2.0, 34.1]}, {"atom": "F199", "isotope": "F-19", "isotropic": 16.3, "principal_values": [8.0, 11.5, 29.3]}], "localised_orbitals": [{"eV": 2.55, "spin": "down", "filling": 0.0, "share_on_the_near_atoms": 0.39, "largest_shares": {"Mo23": 0.2, "Mo12": 0.17, "Mo26": 0.14, "Mo6": 0.03}}], "included_correction_for_periodic_images_eV": 0.11}, {"charge": "−3", "net_spin_moment_mu_B": 2, "atoms": [{"atom": "F199", "bonds_angstrom": {"Hf76": 1.944}, "iao_charge": -0.54}, {"atom": "Mo26", "bonds_angstrom": {"S15": 2.35, "S27": 2.375, "S13": 2.376, "S28": 2.385, "S16": 2.396}, "iao_charge": 0.34, "iao_charge_in_the_clean_stack": 0.41}, {"atom": "Mo12", "bonds_angstrom": {"S4": 2.37, "S13": 2.372, "S43": 2.373, "S5": 2.384, "S44": 2.398}, "iao_charge": 0.32, "iao_charge_in_the_clean_stack": 0.41}, {"atom": "Mo23", "bonds_angstrom": {"S13": 2.355, "S24": 2.372, "S10": 2.377, "S11": 2.379, "S25": 2.381}, "iao_charge": 0.32, "iao_charge_in_the_clean_stack": 0.41}], "new_bonds_angstrom": {"Hf76–F199": 1.94}, "largest_move_of_a_host_atom_angstrom": {"within 5 Å": 0.3, "beyond": 0.32}, "hirshfeld_spins": {"Mo26": 0.7, "Mo12": 0.68, "Mo23": 0.64}, "hyperfine_couplings_MHz": [{"atom": "Mo12", "isotope": "Mo-95", "isotropic": 36.2, "principal_values": [25.9, 26.4, 56.4]}, {"atom": "Mo23", "isotope": "Mo-95", "isotropic": 36.3, "principal_values": [25.8, 27.2, 55.8]}, {"atom": "Mo26", "isotope": "Mo-95", "isotropic": 33.7, "principal_values": [21.8, 24.9, 54.2]}, {"atom": "Mo9", "isotope": "Mo-95", "isotropic": -7.0, "principal_values": [-11.2, -6.8, -3.1]}], "included_correction_for_periodic_images_eV": 0.21}], "higher_forms_with_the_passivant": {"charge 0": {"r²SCAN": [{"eV_higher": 0.04, "net_spin_moment_mu_B": 1, "new_bonds_angstrom": {"Mo12–F199": 2.13, "Mo23–F199": 2.15}}, {"eV_higher": 1.33, "net_spin_moment_mu_B": 1, "new_bonds_angstrom": {"Hf76–F199": 2.02}}]}, "charge −1": {"r²SCAN": [{"eV_higher": 0.16, "net_spin_moment_mu_B": 0, "new_bonds_angstrom": {"Mo12–F199": 2.17, "Mo26–F199": 2.15}}, {"eV_higher": 0.2, "net_spin_moment_mu_B": 0, "new_bonds_angstrom": {"Mo23–F199": 2.19, "Mo26–F199": 2.13}}, {"eV_higher": 0.25, "net_spin_moment_mu_B": 0, "new_bonds_angstrom": {"Mo12–F199": 2.14, "Mo23–F199": 2.17}}]}, "charge −2": {"r²SCAN": [{"eV_higher": 0.91, "net_spin_moment_mu_B": 1, "new_bonds_angstrom": {"Mo26–F199": 2.12}}, {"eV_higher": 1.0, "net_spin_moment_mu_B": 1, "new_bonds_angstrom": {"Mo12–F199": 2.11}}]}, "charge −3": {"HSE06": [{"eV_higher": 0.31, "net_spin_moment_mu_B": 0, "new_bonds_angstrom": {"Hf76–F199": 1.94}}], "r²SCAN": [{"eV_higher": 0.16, "net_spin_moment_mu_B": 0, "new_bonds_angstrom": {"Hf76–F199": 1.95}}, {"eV_higher": 1.23, "net_spin_moment_mu_B": 0, "new_bonds_angstrom": {"Mo12–F199": 2.19, "Mo26–F199": 2.19}}]}}, "run_times": ["r²SCAN relaxation in our DFT code, 25 runs (197 to 198 atoms): 98 to 1,575 s each on 16 vCPUs (AMD EPYC, Intel Xeon).", "search of the defect's forms with the learned potential PET-MAD, 6 runs (197 to 199 atoms): 123 to 559 s each on 16 vCPUs (AMD EPYC, Intel Xeon).", "r²SCAN single point with a search for lower states in our DFT code, 5 runs (197 to 198 atoms): 361 to 1,905 s each on 16 vCPUs (AMD EPYC, Intel Xeon).", "r²SCAN rough single points on the proposed forms in our DFT code, 8 runs (197 to 199 atoms): 46 to 246 s each on 16 vCPUs (AMD EPYC, AMD EPYC 9755, Intel Xeon).", "relaxations with a learned potential, and not DFT, 24 runs (197 to 199 atoms): 4 to 11 s each on one shared H100.", "HSE06 relaxation in our DFT code, 4 runs (197 to 198 atoms): 648 to 1,992 s each on 16 vCPUs (AMD EPYC, Intel Xeon).", "HSE06 single point with a search for lower states in our DFT code, 5 runs (197 to 198 atoms): 58 to 124 s each on one H200.", "HSE06 relaxation in our DFT code, 13 runs (197 to 199 atoms): 22 to 90 s each on one H100.", "HSE06 relaxation in our DFT code, 2 runs (197 atoms): 34 to 52 s each on one H200.", "r²SCAN relaxation in our DFT code, 50 runs (198 to 199 atoms): 15 to 62 s each on one H100.", "r²SCAN single point with a search for lower states in our DFT code, 8 runs (198 to 199 atoms): 20 to 55 s each on one H100.", "HSE06 single point with a search for lower states in our DFT code, 7 runs (198 to 199 atoms): 57 to 145 s each on one H100.", "HISS single point with a search for lower states in our DFT code, 4 runs (197 atoms): 93 to 151 s each on one H200.", "HISS single point with a search for lower states in our DFT code, 6 runs (198 atoms): 86 to 208 s each on one H100.", "TASK single point with a search for lower states in our DFT code, 5 runs (197 to 198 atoms): 451 to 1,216 s each on 16 vCPUs (AMD EPYC, Intel Xeon).", "TASK single point with a search for lower states in our DFT code, 5 runs (198 atoms): 22 to 42 s each on one H100."]}